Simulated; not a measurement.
{"formula": "Y4ZnC2S", "space_group": "P-6m2", "property": "electric field gradients and quadrupole couplings", "method": {"name": "r²SCAN", "program": "dft", "known_error": "In our tests on 74 crystals, none a known magnet or with a U, 83 quadrupole couplings lay typically 10% from the measured ones, but small ones can be far off, and in four salts with nearly degenerate d orbitals Fe's Mössbauer splittings were mostly 1.6 to 3 times too large."}, "notes": ["The gradients are for atoms at rest. Vzz is the tensor's principal value of largest size. A coupling is the size of eQVzz/h, for the isotope's tabulated quadrupole moment Q (Stone, IAEA, INDC(NDS)-0833, 2021). A site's number counts its element's sites in the structure's order.", "The gradients are those of the magnetic state, whose order, uneven filling of the orbitals or slight distortion can give a site a gradient or an asymmetry that the structure's symmetry forbids. Where it makes a site's atoms differ, the largest is given. An NQR line leaves out the hyperfine field of that order, which would split it.", "The remaining notes are on the crystal's structure and ground state.", "r²SCAN can give a metal moments that are too large, or that the real one lacks, and can choose the wrong order."], "caution": "The crystal's structure or ground state is in some doubt; see the notes after the results.", "values": {"sites": {"Y1": {"Vzz_1e21_V_per_m2": 0.0}, "Y2": {"Vzz_1e21_V_per_m2": 2.53, "asymmetry": 0.0}, "Zn": {"Vzz_1e21_V_per_m2": -4.76, "asymmetry": 0.0, "Vzz_axis": "along c", "isotope": "67Zn", "quadrupole_coupling_size_MHz": 14.0, "highest_NQR_line_MHz": 4.21}, "C": {"Vzz_1e21_V_per_m2": 0.43, "asymmetry": 0.0}, "S": {"Vzz_1e21_V_per_m2": 1.88, "asymmetry": 0.0, "isotope": "33S", "quadrupole_coupling_size_MHz": 3.16, "highest_NQR_line_MHz": 1.58}}}, "structure": {"cell": {"a": 3.674, "c": 13.855}, "sites": [["Y", "2g", 0, 0, 0.3637], ["Y", "2h", "1/3", "2/3", 0.1699], ["Zn", "1a", 0, 0, 0], ["C", "2i", "2/3", "1/3", 0.2662], ["S", "1d", "1/3", "2/3", 0.5]], "relaxed_in": "r²SCAN", "starting_structure": "a calculated one from the Open Quantum Materials Database"}, "ground_state": {"method": "r²SCAN", "program": "dft", "energy_above_hull_meV_per_atom": 79, "magnetic_order": "antiferromagnetic", "kind_of_order_is_decided_in_this_method": false}, "notes_on_the_results": {"notes": ["At Y1, Vzz is under 0.005 in size, and is counted as zero.", "At Y2, C and S, a coarser mesh of k-points may change the gradient by up to a quarter, or by 0.04 × 10²¹ V/m² where it is small.", "The remaining notes are on the crystal's structure and ground state.", "The magnetic order is undecided, since the lowest states are too close to rank with confidence."]}, "run_times": {"this_property": ["r²SCAN single point with electric field gradients, 2 runs (16 atoms, spin-polarised): 41 s (867 k-points) and 42 s (392 k-points) on 16 vCPUs (Intel Xeon)."]}}